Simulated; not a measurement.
{"formula": "ZrCo2", "space_group": "R3m", "property": "relaxed structure and ground state", "method": {"name": "HSEsol", "program": "dft", "in_general": "The crystal is relaxed with density functional theory in a plane-wave PAW code, using HSEsol, a hybrid of PBEsol with a quarter of exact exchange at short range, with spin. DFT starts from a learned potential's guess (PET-MAD or PET-OMat) where that lies near the starting structure, and from the starting structure too where the guess goes far. A few collinear magnetic orders are tried wherever a moment survives, and the relaxation keeps the starting symmetry unless such an order lowers it. All this is at 0 K, for perfectly ordered crystals, without zero-point energy, spin–orbit coupling, a Hubbard U or long-range dispersion forces. Here r²SCAN relaxes each crystal first and searches its magnetic orders. HSEsol then relaxes it again on a coarser k-mesh, and its energy is corrected to the usual mesh by the change that r²SCAN shows between the two. In HSE06, where we tested it, that leaves an error of about 2 meV per atom in an insulator, and up to 20 in a metal. Where both functionals give a crystal no moments and a gap of over 0.15 eV, and r²SCAN shows that the coarser mesh displaces its structure, that is corrected in the same way.", "caveats": ["In a magnetic alloy or element, HSEsol has several states of the d orbitals, and one of lower symmetry may lie below this one. In our tests in HSE06 one did in four of eight such metals, by 0.04 to 0.21 eV per atom. Opposed spins can themselves lower the symmetry and reach such a state, so the difference between the two orders may be off by as much.", "The hcp Co that was compared keeps the crystal's symmetry. In our tests in HSE06, a state of its d orbitals with lower symmetry lay up to 0.11 eV per atom below that, though still above fcc Co.", "HSEsol keeps HSE06's screening length, which HSE06's authors chose partly by its agreement with 13 solids' measured band gaps."]}, "notes": ["In a magnetic alloy or element, HSEsol has several states of the d orbitals, and one of lower symmetry may lie below this one. In our tests in HSE06 one did in four of eight such metals, by 0.04 to 0.21 eV per atom. Opposed spins can themselves lower the symmetry and reach such a state, so the difference between the two orders may be off by as much.", "HSEsol began from r²SCAN's result, and ran on a coarser k-mesh. Its energy is corrected to the usual mesh by the change that r²SCAN shows between the two, which in a metal leaves it uncertain by 5 to 20 meV per atom.", "The hcp Co that was compared keeps the crystal's symmetry. In our tests in HSE06, a state of its d orbitals with lower symmetry lay up to 0.11 eV per atom below that, though still above fcc Co."], "structure": {"cell": {"a": 4.771, "c": 13.309}, "sites": [["Zr", "3a", 0, 0, 0], ["Zr", "3a", 0, 0, 0.2297], ["Co", "3a", 0, 0, 0.6096], ["Co", "9b", 0.1681, 0.8319, 0.4451]], "relaxed_in": "HSEsol", "starting_structure": "a measured one from the Crystallography Open Database", "before_relaxation": {"space_group": "Fd-3m", "origin_choice": 2, "cell": {"a": 6.933}, "sites": [["Zr", "8a", 0.125, 0.125, 0.125], ["Co", "16d", 0.5, 0.5, 0.5]]}}, "values": {"volume_Å3_per_atom": 14.58, "density_g_per_cm3": 7.94, "formation_energy_eV_per_atom": -0.143, "band_gap_eV": 0.0, "magnetic_order": "antiferromagnetic", "net_spin_moment_μB_per_formula_unit": 0.0, "largest_atomic_spin_moment_μB": 2.0}, "measured": ["The calculation began from the structure of COD 1532069 (Journal of Alloys and Compounds 356, 69, 2003)."], "notes_on_the_results": {"notes": ["Relaxed ZrCo₂: space group R3m, 6 atoms in the primitive cell, 14.58 Å³ per atom, 7.94 g/cm³", "The crystal began in space group Fd-3m with 6 atoms in the primitive cell, and lost some of that symmetry.", "Neighbours: Zr1 has 12 Co (6 at 2.81, 3 at 2.86 and 3 at 3.25 Å) and 4 Zr (1 at 3.06 and 3 at 3.08 Å). Zr2 has 12 Co (3 at 2.82, 6 at 2.86 and 3 at 3.19 Å) and 4 Zr (1 at 3.06 and 3 at 3.08 Å). Co1 has 6 Co (3 at 2.59 and 3 at 2.63 Å) and 6 Zr (3 at 2.82 and 3 at 2.86 Å) [icosahedron]. Co2 has 6 Co at 2.36 to 2.63 Å and 6 Zr at 2.81 to 3.25 Å [icosahedron].", "Formation energy: −0.143 eV per atom, from ω-Zr (space group P6/mmm; HSEsol puts this form 12 meV per atom lower than hcp Zr) and ferromagnetic fcc Co (space group Fm-3m; HSEsol puts this form 172 meV per atom lower than hcp Co).", "Magnetism: antiferromagnetic, with no net moment. Spins are parallel out to 2.41 Å, and opposed in all of the Co1–Co2 pairs at 2.59 Å and in none at 2.63 Å. The spins form (001) layers 2.2 Å apart, two up and two down. The moments within atomic spheres, whose radii are about 0.4 of each atom's shortest bond and so grow with it, are Zr2 ±0.08, Zr1 ±0.37, Co2 ±2.00, Co1 ±1.87 μB. r²SCAN searched the magnetic orders from seven collinear starts, and its best whose large Co spins aren't parallel was then relaxed in HSEsol too. In HSEsol that lies 39 meV per Co below the state whose large Co spins are parallel, give or take 30 on these k-meshes. In r²SCAN itself, the best order with opposed spins lies 47 meV per Co above parallel spins.", "r²SCAN had relaxed the crystal to 13.96 Å³ per atom.", "Band gap (HSEsol): none, so it is a metal."]}, "run_times": {"this_calculation": ["r²SCAN single point, 14 runs: from 4 s (6 atoms, 7×7×7 k-mesh, light settings) to 30 s (12 atoms, 256 k-points, spin-polarised, light settings) on 4 vCPUs, summing to 2.6 min.", "r²SCAN single point, 2 runs (12 atoms, spin-polarised): 23 s (578 k-points) and 24 s (500 k-points) on 16 vCPUs (AMD EPYC).", "r²SCAN relaxation (6 atoms, 8×8×8 k-mesh, spin-polarised, 5 steps): 13 s on 4 vCPUs (AMD EPYC).", "r²SCAN relaxation, 3 runs (spin-polarised): from 11 s (6 atoms, 432 k-points, 2 steps) to 44 s (12 atoms, 256 k-points, 8 steps) on 16 vCPUs, summing to 82 s.", "r²SCAN single point (6 atoms, 7×7×7 k-mesh, spin-polarised, light settings): 6 s on 4 vCPUs (AMD EPYC).", "HSEsol single point, with its SCF unconverged, 2 runs (6 atoms, 128 k-points, spin-polarised): 13 s to 2.7 min each on 16 vCPUs.", "HSEsol single point, 5 runs (spin-polarised): from 51 s (6 atoms, 128 k-points) to 19 min (12 atoms, 64 k-points) on 16 vCPUs, summing to 26 min.", "HSEsol relaxation, 3 runs (spin-polarised): from 57 s (6 atoms, 128 k-points, 3 steps) to 18 min (12 atoms, 64 k-points, 7 steps) on 16 vCPUs, summing to 31 min.", "Together these used 17 vCPU-hours."]}}